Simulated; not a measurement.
{"formula": "Rb2HfSeS2", "space_group": "Cmcm", "property": "refractive index and optical absorption", "method": {"name": "r²SCAN+rVV10 by independent particles, moved to HSE06's gap, without excitons, local fields, phonons or spin–orbit coupling", "program": "dft", "known_error": "In our tests on 54 crystals with direct gaps over 1.2 eV, it missed the refractive index measured below the gap by 3% on average, while Abbe numbers were about a quarter too high, and absorption near the edge was often only half the measured."}, "notes": ["The onsets share the error of HSE06's gap. In our tests on 150 semiconductors to which it gave 1 to 4 eV, HSE06 missed the measured gap by 0.3 eV on average, and was up to about 1 eV too narrow in ionic ones.", "Coordinates of k are in the reciprocal axes of the conventional cell.", "The remaining notes are on the crystal's structure and ground state.", "The gap in r²SCAN+rVV10 is typically 20 to 30% too narrow, by our tests."], "structure": {"cell": {"a": 12.067, "b": 9.064, "c": 6.763}, "sites": [["Rb", "8g", 0.1593, 0.1705, 0.25], ["Hf", "4c", 0, 0.5795, 0.25], ["Se", "4c", 0, 0.8516, 0.25], ["S", "8e", 0.3595, 0, 0]], "relaxed_in": "r²SCAN+rVV10", "starting_structure": "a guess, made by putting other elements into another crystal's structure, and relaxing or resizing it with learned potentials"}, "values": {"refractive_index_at_long_wavelengths": 2.12, "electronic_permittivity": 4.47, "refractive_index_at_589_nm": 2.25, "refractive_index_at_589_nm_by_polarisation": {"along a": 2.14, "along b": 2.22, "along c": 2.37}, "birefringence_at_long_wavelengths": 0.133, "birefringence_at_589_nm": 0.229, "abbe_number": null, "onset_of_direct_absorption_at_1_per_μm_eV": 2.74, "onset_above_band_gap_eV": 0.12, "onset_of_direct_absorption_at_10_per_μm_eV": 3.09, "direct_absorption_at_589_nm_per_μm": 0, "efficiency_of_an_ideal_solar_cell_0.5_μm_thick_by_direct_absorption_percent": 8.4}, "ground_state": {"method": "r²SCAN+rVV10", "program": "dft", "energy_above_hull_meV_per_atom": 0, "magnetic_order": "none"}, "notes_on_the_results": {"notes": ["Every transition is moved up by 0.54 eV, which makes the least direct gap 2.61 eV, as in HSE06. That is also its band gap.", "The transition across r²SCAN+rVV10's least direct gap, at the zone-boundary point k = (1, 0, 0), is weak: its Kane energy 2|p|²/m is 0.34 eV, as a mean over polarisations (0.00 along a, 0.00 along b and 1.0 along c). The first transition at that point whose mean Kane energy is 1 eV or more lies 0.45 eV higher.", "Some polarisation reaches 1 per μm at 2.65 eV, and at 3.93 eV all of them do, a spread of 1.28 eV. By axis, it is first reached at 3.06 eV along a, 3.93 eV along b and 2.65 eV along c.", "Up to 10 eV, the mean ε₂, smoothed by 0.1 eV, has peaks of 1.9 at 3.2 eV, 6.4 at 4.9 eV and 5.4 at 7.3 eV.", "The mean index rises by 0.1451 from 656 to 486 nm, for an Abbe number of 8.6, which doesn't count, since the crystal absorbs at or near those wavelengths.", "Sunlight (AM1.5G) offers 4.9 mA/cm² above the band gap of 2.61 eV, of which a film 500 nm thick on a mirror, with no reflection at its front, absorbs 3.9. With only the radiative loss of a perfect absorber with that gap, a film's efficiency would be 8.4%.", "The remaining notes are on the crystal's structure and ground state.", "The crystal's relaxation began in space group C2/c with 12 atoms in the primitive cell, and ended within 0.03 Å of the higher symmetry of space group Cmcm."]}, "run_times": {"this_property": ["HSE06 single point with band energies (12 atoms, 36 k-points, bands at 2 k-points): 32 s on 16 vCPUs (Intel Xeon).", "r²SCAN+rVV10 single point with independent-particle optics (12 atoms, 48 k-points, 12-point k-mesh for the optics, 147 bands, k·p interpolation between the k-points): 2.4 min on 4 vCPUs (Intel Xeon).", "r²SCAN+rVV10 single point with independent-particle optics (12 atoms, 48 k-points, 1 k-point for the optics, 34 empty bands): 64 s on 4 vCPUs (Intel Xeon).", "Together these used 22 vCPU-minutes."]}}